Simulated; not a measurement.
{"step": "Ga–H → bare Ga + H in a nearby bond, in a cell of charge +1", "site": "a dangling bond on Ga, backed by three As", "place": "1.2 Å into the In₀.₅Ga₀.₅As from interface 1, the upper (110) face of In₀.₅Ga₀.₅As under Al₂O₃", "stack": "Al₂O₃ on In₀.₅Ga₀.₅As(110)", "series": ["H that leaves one passivated site, to end in a nearby bond (at H110, a dangling bond on Ga, backed by three As) in a stack of Al₂O₃ on In₀.₅Ga₀.₅As(110), by the charge", "the step X–H → bare X + H in a nearby bond, in a cell of charge +1 (X is the site's own atom), at the dangling bonds in a stack of Al₂O₃ on In₀.₅Ga₀.₅As(110)"], "model": "The clean cell has 262 atoms and is 11.8 × 12.5 Å in the plane. It repeats 18 Å of In₀.₅Ga₀.₅As and 12 Å of amorphous Al₂O₃, with no vacuum. The cell is a periodic stack of 18 Å of In₀.₅Ga₀.₅As(110), at its own r²SCAN lattice in the plane, and 12 Å of amorphous Al₂O₃, of about 3.2 g/cm³. The alloy is ordered, with In and Ga in alternate (110) planes, and Ga in the outer ones. The channel's two faces have 8 Ga–O, 4 As–Al, 2 Ga–H and 2 As–H bonds. The film has just enough oxygen to close every shell. The learned potentials NEP89 and PET-MAD melted the film and cooled it over about 110 ps, with restraints that kept the faces' chosen bonds, the layers and a small dipole, and kept it from crystallising. It was chosen from several such quenches for a clean gap and a weak field in the channel, in r²SCAN. r²SCAN made and undid 12 defects in it, to let it settle, and relaxed its atoms and its period. A real interface has many local structures, and this is only one model. Its faces' As was allowed to bond to the film's metal but not to O, which sets a large dipole. Six As and two Ga atoms there are threefold. In HSE06 the film's bands, and probably its defects' levels with them, lie 1.5 eV lower against the channel than on a cation-terminated (001) face, and the barrier for electrons is 1.2 eV in place of 2.8. Measured barriers are nearer the latter.", "method": "Plane-wave PAW DFT in our DFT code, with waves that fade out about a cutoff of 510 eV and end at 561, the one k-point (¼, ¼, ¼) and 0.01 eV of Gaussian smearing. A model of springs sketched routes for this step, with its possible partners and the sides from which they meet. A learned potential followed those, and proposed 4 routes. The meta-GGA r²SCAN took a single point at each one's top, and relaxed the ends of each, with all atoms free in a fixed lattice. It ran a climbing-image nudged elastic band of five inner images on 2 of them, and the one with about the lowest top is given, with a preference for the named bonds and for low ends. The screened hybrid HSE06 then relaxed that route's ends and band again. The values in the double range-separated hybrid HISS are single points on HSE06's structures. A charge's periodic images are removed by this study's own solution of Komsa and Pasquarello's model for layered dielectrics. A band edge is the bulk's in the same functional, lined up by the potential in its layer. Every functional's start, top and end were solved with a search for lower electronic states. This is one step at one site of one model, and another mechanism can be lower. The energies have no vibrations, tunnelling or temperature.", "known_errors": "Against 10 measured activation energies of H₂'s reaction with dangling bonds and of the H's loss, with zero-point terms, HSE06 was 0.35 eV off on average (16% of their size). That missed our marks, but beat predicting no change between like cases. The others' mean misses were: HISS 0.36 eV (17%), r²SCAN 0.39 eV (18%). At the Si and Ge of a channel, its barriers counted from H₂ in the gas were on average 0.33 eV too low (21%), and its energies to free an H atom 0.48 eV too high (18%). Some of the measured barriers count from H₂ dissolved in the oxide, which could move that first error by 0.1 eV (6%) either way. Those are all in Si, SiGe, SiC or SiO₂, and no other material's, passivant's or step's energy was checked. This stack's HSE06 barrier for holes from In₀.₅Ga₀.₅As into amorphous Al₂O₃, as a mean over its interfaces, is 1.04 eV (39%) over one laboratory's measurement. This stack's HSE06 barrier for electrons from the valence edge of In₀.₅Ga₀.₅As into amorphous Al₂O₃, as a mean over its interfaces, is 1.63 eV (48%) under the median of 2 laboratories' measurements. In 162 cases drawn at random, a wider search from another seed found a top over 0.1 eV lower in r²SCAN for 11, by up to 1.05 eV (65% of its barrier). In 124 cases, VASP's r²SCAN barrier on the same structures differed by 0.01 eV on average (0.9%).", "notes": ["In HSE06 and r²SCAN H263 ends on As102 alone, and not midway in a bond.", "In HSE06, HISS and r²SCAN the start has spin or a change of bonds elsewhere in the stack. Its energy then depends on this thin cell, so no barrier or reaction energy uses it."], "conventions": "The reaction energy is the end's less the start's. Each is this route's own local minimum, with the reactants or the products side by side, and their lowest form can lie well under it. Atoms keep their numbers in the clean stack, but for added ones and the site's own H, which follow those, and z runs across the layers. Each near atom is given in one periodic image, so a bond may cross the cell's edge. An IAO charge is an atom's charge in our DFT code's intrinsic atomic orbitals. This thin cell's gap is wider than the bulk's, so it can hold a carrier on atoms that it would leave in a thick layer.", "bonds_in_HSE06": {"broken": ["Ga100–H263", "Al204–H263"], "formed": ["As102–H263"]}, "reverse_barrier_eV": {"HSE06": 0.29, "HISS": 0.27, "r²SCAN": 0.21}, "eV over the neutral passivated site alone and a hole at the valence edge of In₀.₅Ga₀.₅As": {"top": {"HSE06": 1.1, "HISS": 1.08, "r²SCAN": 1.26}, "end": {"HSE06": 0.81, "HISS": 0.82, "r²SCAN": 1.05}}, "paths": {"HSE06": {"distance_along_it_angstrom": [0.0, 1.01, 1.83, 2.83, 3.45, 4.36, 5.31], "uncorrected_energy_eV": [0.0, 0.09, 0.72, 1.03, 0.88, 0.89, 0.74], "lengths_angstrom": {"Ga100–H263": [1.67, 1.67, 1.64, 1.67, 1.99, 2.03, 2.26], "Ga101–H263": [3.66, 3.66, 3.48, 3.06, 2.85, 2.72, 2.76], "As102–H263": [3.0, 2.96, 2.61, 2.0, 1.58, 1.55, 1.54], "Al204–H263": [1.91, 1.97, 2.19, 2.72, 3.09, 3.6, 4.21]}}, "r²SCAN": {"distance_along_it_angstrom": [0.0, 1.12, 1.84, 2.92, 3.55, 4.48, 5.4], "uncorrected_energy_eV": [0.0, 0.07, 0.52, 1.01, 0.87, 0.91, 0.8], "lengths_angstrom": {"Ga100–H263": [1.66, 1.66, 1.63, 1.65, 1.97, 2.02, 2.24], "Ga101–H263": [3.65, 3.65, 3.55, 3.09, 2.87, 2.74, 2.77], "As102–H263": [2.99, 2.97, 2.7, 2.04, 1.6, 1.55, 1.54], "Al204–H263": [1.92, 1.98, 2.19, 2.7, 3.1, 3.62, 4.22]}}}, "hydrogen's_vibrations_in_r²SCAN": {"moving_atoms_with_all_others_held": ["H263"], "harmonic_modes_per_cm": {"start": [650, 769, 1638], "top": ["566i", 611, 1379], "end": [420, 600, 2030]}, "zero_point_energy_to_add_eV": {"barrier": {"H": -0.066, "D": -0.047}, "reverse_barrier": {"H": -0.066, "D": -0.047}, "reaction_energy": {"H": 0.0, "D": 0.0}}}, "rates": {"about": "Estimates as (kT/h) exp(−barrier/kT), with any zero-point term above, and with no entropy or tunnelling. They are for atoms that already lie as at that end, so the supply of a reactant isn't in them. A barrier under 0.15 eV has none, nor has a path with no top between its ends, or an end that is held or that lies over a dip. The isotope ratio is from the harmonic partition functions of the modes above. An error of 0.1 eV is a factor of 18 at 125 °C, and of 6 at 400 °C.", "reverse at 125 °C": {"log10_per_second": {"HSE06": 10.1, "HISS": 10.3}, "spread_in_decades": 0.2, "rate_over_that_with_D_for_every_moving_H": 2.0}, "reverse at 400 °C": {"log10_per_second": {"HSE06": 11.5, "HISS": 11.6}, "spread_in_decades": 0.1, "rate_over_that_with_D_for_every_moving_H": 1.7}}, "electrons_in_HSE06": {"gap of In₀.₅Ga₀.₅As, eV": 0.52, "start": {"iao_charges": {"H263": -0.2, "Ga100": 0.16, "Ga101": 0.33, "As102": -0.26}, "hirshfeld_spins": {"As105": 0.68}}, "top": {"iao_charges": {"H263": -0.08, "Ga100": 0.23, "Ga101": 0.32, "As102": -0.17}, "hirshfeld_spins": {"As102": 0.44, "Ga100": 0.17}, "localised orbitals over the valence edge of In₀.₅Ga₀.₅As": [{"eV": -0.38, "spin": "up", "filling": 1.0, "largest_shares": {"As102": 0.29, "H263": 0.12, "Ga100": 0.1, "As92": 0.06}}, {"eV": 0.74, "spin": "down", "filling": 0.0, "largest_shares": {"As102": 0.26, "Ga100": 0.15, "H263": 0.11, "As99": 0.04}}]}, "end": {"iao_charges": {"H263": 0.05, "Ga100": 0.04, "Ga101": 0.35, "As102": -0.15}, "hirshfeld_spins": {"Ga100": 0.37, "As89": 0.1, "As99": 0.09, "As102": 0.07}, "localised orbitals over the valence edge of In₀.₅Ga₀.₅As": [{"eV": -0.22, "spin": "up", "filling": 1.0, "largest_shares": {"Ga100": 0.27, "As89": 0.09, "As99": 0.08, "As102": 0.08}}, {"eV": 0.79, "spin": "down", "filling": 0.0, "largest_shares": {"Ga100": 0.27, "As99": 0.08, "As89": 0.07, "As102": 0.06}}]}}, "ends_in_HSE06": {"start": [{"atom": "H263", "bonds_angstrom": {"Ga100": 1.674, "Al204": 1.914}, "bond_angles_degrees": [142.9]}, {"atom": "Ga100", "bonds_angstrom": {"H263": 1.674, "As102": 2.44, "As89": 2.462, "As99": 2.535}, "bond_angles_degrees": [91.5, 105.5, 108.4, 109.9, 111.4, 128.6]}, {"atom": "Ga101", "bonds_angstrom": {"O111": 1.91, "As102": 2.422, "As86": 2.474, "As97": 2.508}, "bond_angles_degrees": [91.9, 99.5, 102.5, 109.2, 113.1, 131.9]}, {"atom": "As102", "bonds_angstrom": {"Ga101": 2.422, "Ga100": 2.44, "In90": 2.528}, "bond_angles_degrees": [95.0, 95.6, 101.6]}], "end": [{"atom": "H263", "bonds_angstrom": {"As102": 1.537}}, {"atom": "Ga100", "bonds_angstrom": {"As89": 2.436, "As99": 2.482}, "bond_angles_degrees": [117.0]}, {"atom": "Ga101", "bonds_angstrom": {"O111": 1.905, "As86": 2.453, "As102": 2.464, "As97": 2.483}, "bond_angles_degrees": [89.2, 97.0, 107.8, 114.6, 118.9, 120.8]}, {"atom": "As102", "bonds_angstrom": {"H263": 1.537, "Ga101": 2.464, "In90": 2.624}, "bond_angles_degrees": [78.8, 83.7, 97.7]}]}, "near_atoms_in_HSE06_angstrom": {"start": {"H263": [0.88, 0.28, 0.68], "Ga100": [0.12, 0.69, -0.75], "As102": [-1.53, -1.08, -0.45], "Al204": [1.27, -1.19, 1.84], "O111": [0.97, -2.54, 0.72], "O124": [-0.31, -0.82, 2.76], "Ga101": [-0.01, -2.91, -0.88], "Al172": [-0.68, 0.91, 2.99], "O203": [2.68, -0.08, 2.03], "O244": [0.65, 2.07, 2.66], "As99": [-0.92, 2.99, -0.55], "O231": [-1.8, 2.01, 2.25], "As89": [1.84, 0.9, -2.5], "In90": [-2.61, -1.15, -2.74], "Al153": [-0.46, 3.41, 1.79], "Al210": [2.33, 1.47, 2.81], "O114": [-4.08, 0.8, 0.74], "In96": [3.42, -1.17, -2.47], "As86": [1.79, -3.21, -2.55], "O252": [1.96, -2.54, 2.88], "Al242": [1.23, -3.82, 1.87], "As74": [-0.87, -1.14, -4.67], "Ga78": [0.51, 0.93, -4.62], "As97": [-1.1, -5.06, -0.21], "Ga75": [0.5, -3.21, -4.67], "In85": [-2.43, -5.26, -2.46]}, "top, those over 0.1 Å from the start": {"H263": [0.0, 0.0, 0.0], "Ga100": [0.5, 1.31, -0.9], "As102": [-1.58, -1.2, -0.29], "Al204": [1.25, -1.37, 2.0], "O203": [2.51, -0.15, 1.96], "As99": [-1.0, 3.18, -0.61], "As89": [2.08, 1.17, -2.67], "In90": [-2.51, -0.93, -2.66], "Al210": [2.27, 1.38, 2.84], "In96": [3.44, -1.06, -2.47], "As86": [1.78, -3.07, -2.55], "O252": [1.92, -2.7, 2.95], "Al242": [1.2, -3.94, 1.86], "As74": [-0.81, -0.97, -4.64], "Ga78": [0.56, 1.11, -4.69], "Ga75": [0.54, -3.07, -4.68], "In85": [-2.38, -5.15, -2.5]}, "end, those over 0.1 Å from the start": {"H263": [-0.07, -0.37, -1.89], "Ga100": [0.71, 1.37, -0.67], "As102": [-0.99, -0.73, -0.71], "Al204": [1.23, -1.36, 2.0], "O111": [0.93, -2.62, 0.8], "O203": [2.51, -0.15, 1.98], "As99": [-0.96, 3.2, -0.61], "As89": [2.1, 1.2, -2.66], "In90": [-2.64, -0.98, -2.74], "Al210": [2.25, 1.39, 2.83], "In96": [3.45, -1.02, -2.49], "As86": [1.84, -3.08, -2.59], "O252": [1.9, -2.68, 2.98], "Al242": [1.18, -3.93, 1.91], "As74": [-0.84, -0.99, -4.65], "Ga78": [0.57, 1.09, -4.66], "Ga75": [0.53, -3.07, -4.68], "In85": [-2.39, -5.17, -2.52]}}, "other_routes_in_r²SCAN": ["Its top lies 0.12 eV over the given one's."], "run_times": ["r²SCAN relaxation in our DFT code (262 atoms): 150 s on 16 vCPUs (AMD EPYC).", "r²SCAN single point with a search for lower states in our DFT code, 4 runs (262 atoms): 126 to 386 s each on 32 vCPUs (AMD EPYC, Intel Xeon).", "sketches of the reaction's routes from a model of springs: 3 s on 2 vCPUs (Intel Xeon).", "searches for saddles and their ends with a learned potential, and not DFT (262 atoms): 27 s on one shared H100.", "r²SCAN single point in our DFT code, 4 runs (262 atoms): 97 to 239 s each on 32 vCPUs (AMD EPYC, AMD EPYC 9755, Intel Xeon).", "r²SCAN relaxation of a reaction's end in our DFT code, 8 runs (262 atoms): 180 to 780 s each on 32 vCPUs (AMD EPYC, Intel Xeon).", "r²SCAN elastic band in our DFT code, 2 runs (262 atoms): 3,264 to 7,108 s each on 32 vCPUs (Intel Xeon).", "HSE06 relaxation in our DFT code (262 atoms): 30 s on one H200.", "HSE06 single point with a search for lower states in our DFT code (262 atoms): 59 s on one H200.", "HSE06 relaxation of a reaction's end in our DFT code, 2 runs (262 atoms): 32 to 36 s each on one H100.", "HSE06 elastic band in our DFT code (262 atoms): 450 s on one H100.", "HSE06 single point with a search for lower states in our DFT code, 3 runs (262 atoms): 60 to 77 s each on one H100.", "HISS single point with a search for lower states in our DFT code, 4 runs (262 atoms): 74 to 90 s each on one H100.", "r²SCAN displacements of hydrogen in our DFT code, 3 runs (262 atoms): 330 to 581 s each on 32 vCPUs (AMD EPYC, Intel Xeon)."]}